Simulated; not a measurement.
{"formula": "TiBi2", "space_group": "Fddd", "property": "dilute substitutional solute", "of": {"solute": "Sr"}, "method": {"name": "r²SCAN supercell, relaxed in a fixed cell and corrected for its strain", "program": "dft", "known_error": "In pure non-magnetic metals, plain r²SCAN missed 22 measured heats of solution by 0.13 eV on average and up to 0.5, 32 changes of volume by 0.6 Å³ and up to 3.8, with transition metals' the worst, and 18 bindings with a vacancy by 0.07 eV and up to 0.2, and all three heats at saturation were 0.3 to 0.7 eV too high; no compound was checked."}, "notes": ["One atom of Sr took the place of one of Ti or Bi in a supercell of 48 atoms that repeats every 10.2 Å, and the atoms were relaxed in the fixed cell. Each of three unlike sites was calculated.", "An element's sites are numbered in the order in which the structure lists them.", "The values leave out spin–orbit coupling."], "structure": {"origin_choice": 2, "cell": {"a": 5.798, "b": 10.241, "c": 19.64}, "sites": [["Ti", "16g", 0.125, 0.125, 0.2513], ["Bi", "16f", 0.125, 0.292, 0.125], ["Bi", "16g", 0.125, 0.125, 0.5467]], "relaxed_in": "r²SCAN", "starting_structure": "a calculated one from the Open Quantum Materials Database"}, "values": {"heat_of_solution_from_its_element_eV": null, "heat_of_solution_at_saturation_eV": null, "change_of_volume_Å3_per_solute_atom": null}, "ground_state": {"method": "r²SCAN", "program": "dft", "energy_above_hull_meV_per_atom": 2, "magnetic_order": "none"}, "notes_on_the_results": {"notes": ["With the Sr on Bi2, a check fails. It changes the moments of atoms over 5.1 Å away by up to 0.3 μB, so the supercell has left the crystal's magnetic state. So the numbers below are only as calculated, and none counts as a value.", "Its heat of solution on Ti is −0.04 eV, counted from fcc Sr (space group Fm-3m, ferromagnetic in r²SCAN, unlike the real metal; the moments lower that metal by about 8 meV per Sr atom), so dissolving it gives off heat. That is for the growth of the host that favours the solute most, with a chemical potential, counted from the element at 0 K, of −0.48 eV for Ti, in equilibrium with elemental Bi and solid Ti₈Bi₉ from the Materials Project. The heat would be 0.18 eV on Bi1 and 0.19 eV on Bi2, in the growth that favours each. At saturation the heat on Ti is 2.44 eV, with chemical potentials, counted from the elements at 0 K, of −2.49 eV for Sr and −0.48 eV for Ti, in equilibrium with elemental Bi, solid Ti₈Bi₉ from the Materials Project and solid SrTi₃Bi₄ (structure by analogy). That heat depends on how stable solid SrTi₃Bi₄ really is, for which only a predicted structure was used. The higher the heat at saturation, the less dissolves.", "With the Sr on Ti, relaxing moves the nearest atoms: 2 Ti by 0.19 Å outwards; 8 Bi by 0.17 Å outwards on average. The Sr ends 0.07 Å off the site, and as nearest neighbours has 2 Ti at 3.14 Å and 8 Bi at 3.14 to 3.24 Å. By the cell's stress and the host's bulk modulus, each atom of Sr would swell the crystal by 29.9 Å³, or 123% of a mean atom's volume. For the fixed cell's strain, 0.12 eV has been taken off its energy there. For a large misfit, larger cells changed the heats by up to 0.2 eV in our three tests, and may change them by more. This state has no moments, and no run started with one on the solute.", "On Bi1 the Sr would change the volume by +13.8 Å³, has next to no moment, and has 4 Ti at 3.17 to 3.25 Å and 11 Bi at 3.35 to 3.73 Å.", "No site between the atoms was calculated. Each cell was relaxed again after the Sr had been pushed 0.3 Å off its place, so that no symmetry could hold it. That gained no more than 0.02 eV. A lower form may still have been missed. Zero-point motion and the entropy of vibrations are left out."]}, "run_times": {"this_property": ["Choice of a supercell: 3 s on 16 vCPUs (AMD EPYC).", "r²SCAN single point, 9 runs: from 56 s (12 atoms, 576 k-points) to 7.7 min (48 atoms, 144 k-points, spin-polarised) on 16 vCPUs (AMD EPYC), summing to 25 min.", "r²SCAN relaxation in a fixed cell, 11 runs (48 atoms, 3×3×3 k-mesh): from 58 s (5 steps) to 5.8 min (spin-polarised, 7 steps) on 16 vCPUs, summing to 29 min.", "Together these used 14 vCPU-hours.", "Its runs, timed or not, include those on the perfect crystal, but not any shared ones behind its elements' energies and its competing phases."]}}